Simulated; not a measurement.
{"formula": "CsV3O6(SeO3)2", "space_group": "P6_3", "property": "Bader charges", "method": {"name": "r²SCAN, with Bader's analysis of the density", "program": "our DFT code", "known_error": "In our tests on over 100 crystals, our DFT code's and VASP's mean charges of an element differed by 0.01 e in the median, and by about 0.3 e at most, in perchlorates, where our DFT code's match a calculation with all the electrons."}, "notes": ["Sites are numbered by element in the order of the structure's list, and are given only where an element's atoms differ by 0.05 e or more.", "A Bader charge is not an oxidation state: in a salt it's usually smaller, and in an alloy it also counts how the atoms share the space.", "Our own script averages the atoms' charges, and gives any maximum of the density on a bond between two like atoms of a non-metal or metalloid to those atoms.", "The remaining notes are on the crystal's structure and ground state.", "In a chromate or an alkali metal's vanadate, the gap in r²SCAN can be too wide, as four were by 15 to 23% in our tests."], "structure": {"cell": {"a": 7.124, "c": 11.732}, "sites": [["Cs", "2b", "1/3", "2/3", -0.0063], ["V", "6c", 0.1225, 0.3331, 0.3115], ["Se", "2a", 0, 0, 0.0942], ["Se", "2b", "1/3", "2/3", 0.5323], ["O", "6c", 0.0819, 0.5377, 0.2856], ["O", "6c", 0.1164, 0.8663, 0.1572], ["O", "6c", 0.121, 0.8704, 0.8426], ["O", "6c", 0.1995, 0.7834, 0.471]], "relaxed_in": "r²SCAN", "starting_structure": "a measured one from the Crystallography Open Database"}, "values": {"mean_charges_e": {"Cs": 0.93, "V": 2.32, "Se": 2.15, "O": -1.01}, "charges_of_unlike_sites_e": {"Se1": 2.17, "Se2": 2.12, "O1": -0.92, "O2": -1.09, "O3": -0.93, "O4": -1.11}, "mean_basin_volumes_Å3": {"Cs": 34.1, "V": 6.5, "Se": 16.0, "O": 14.2}}, "ground_state": {"method": "r²SCAN", "program": "our DFT code", "energy_above_hull_meV_per_atom": 0, "magnetic_order": "none"}, "run_times": {"this_property": ["Our DFT code, r²SCAN single point with Bader charges (36 atoms, 108 k-points): 27 s on 16 vCPUs (AMD EPYC)."]}}